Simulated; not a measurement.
{"formula": "Li2O", "space_group": "Fm-3m", "property": "relaxed structure and ground state", "method": {"name": "PBE", "program": "dft", "in_general": "The crystal is relaxed with density functional theory in a plane-wave PAW code, using PBE, a GGA functional, with spin. DFT starts from a learned potential's guess (PET-MAD or PET-OMat) where that lies near the starting structure, and from the starting structure too where the guess goes far. A few collinear magnetic orders are tried wherever a moment survives, and the relaxation keeps the starting symmetry unless such an order lowers it. All this is at 0 K, for perfectly ordered crystals, without zero-point energy, spin–orbit coupling, a Hubbard U or long-range dispersion forces."}, "values": {"volume_Å3_per_atom": 8.25, "density_g_per_cm3": 2.01, "formation_energy_eV_per_atom": -1.84, "band_gap_eV": 4.98, "least_direct_gap_eV": 5.24, "magnetic_order": "none"}, "structure": {"cell": {"a": 4.626}, "sites": [["Li", "8c", 0.25, 0.25, 0.25], ["O", "4a", 0, 0, 0]], "relaxed_in": "PBE", "starting_structure": "a measured one from the Crystallography Open Database", "before_relaxation": {"space_group": "Fm-3m", "cell": {"a": 4.614}, "sites": [["Li", "8c", 0.25, 0.25, 0.25], ["O", "4a", 0, 0, 0]]}}, "measured": ["Measured at an unlisted temperature: a = 4.614 Å (David et al., Journal of the American Chemical Society, 2007; COD 4121514). The relaxed volume is 0.8% larger."], "notes_on_the_results": {"notes": ["Relaxed Li₂O: space group Fm-3m, 3 atoms in the primitive cell, 8.25 Å³ per atom, 2.01 g/cm³", "Neighbours: Li has 4 O at 2.00 Å [LiO₄ tetrahedron]. O has 8 Li at 2.00 Å [OLi₈ cube]. The shortest Li–Li distance is 2.31 Å.", "Formation energy: −1.840 eV per atom, from bcc Li (space group Im-3m) and O₂ molecules.", "Magnetism: no moments survive from a start with parallel spins.", "Band gap (PBE): 4.98 eV, indirect, from Γ to X. The least direct gap is 5.24 eV, at Γ."]}, "run_times": {"this_calculation": ["PBE single point, 2 runs (3 atoms): 3 s (7×7×7 k-mesh, spin-polarised) and 3 s (12×12×12 k-mesh) on 4 vCPUs (Intel Xeon).", "PBE relaxation (3 atoms, 7×7×7 k-mesh, 5 steps): 3 s on 4 vCPUs (Intel Xeon).", "PBE single point with band energies, 2 runs (3 atoms, 7×7×7 k-mesh): 1 s (bands at 6 k-points) and 3 s (bands at 83 k-points) on 4 vCPUs (Intel Xeon).", "Together these used 52 vCPU-seconds."]}}